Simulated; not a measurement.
{"formula": "Rb2Mg5P4", "space_group": "Cmcm", "property": "electric field gradients and quadrupole couplings", "method": {"name": "r²SCAN", "program": "dft", "known_error": "In our tests on 74 crystals, 83 quadrupole couplings of various elements lay typically 10% from the measured ones, and within 25% four times in five, though small ones can be far off."}, "notes": ["The gradients are for atoms at rest. Vzz is the tensor's principal value of largest size. A coupling is the size of eQVzz/h, for the isotope's tabulated quadrupole moment Q (Stone, IAEA, INDC(NDS)-0833, 2021). A site's number counts its element's sites in the structure's order.", "The remaining notes are on the crystal's structure and ground state.", "The gap in r²SCAN is typically 20 to 30% too narrow, by our tests."], "values": {"sites": {"Rb": {"Vzz_1e21_V_per_m2": 3.27, "asymmetry": 0.34, "isotope": "87Rb", "quadrupole_coupling_size_MHz": 10.6, "highest_NQR_line_MHz": 5.38}, "Mg1": {"Vzz_1e21_V_per_m2": -1.34, "asymmetry": 0.19, "Vzz_axis": "along b", "isotope": "25Mg", "quadrupole_coupling_size_MHz": 6.47, "highest_NQR_line_MHz": 1.93}, "Mg2": {"Vzz_1e21_V_per_m2": -0.97, "asymmetry": 0.42, "Vzz_axis": "along c", "isotope": "25Mg", "quadrupole_coupling_size_MHz": 4.68, "highest_NQR_line_MHz": 1.36}, "Mg3": {"Vzz_1e21_V_per_m2": -1.09, "asymmetry": 0.25, "Vzz_axis": "towards a neighbouring P", "isotope": "25Mg", "quadrupole_coupling_size_MHz": 5.22, "highest_NQR_line_MHz": 1.55}, "P1": {"Vzz_1e21_V_per_m2": -1.05, "asymmetry": 0.29}, "P2": {"Vzz_1e21_V_per_m2": -1.06, "asymmetry": 0.33}}}, "structure": {"cell": {"a": 11.937, "b": 7.179, "c": 12.048}, "sites": [["Rb", "8e", 0.2108, 0, 0], ["Mg", "4c", 0, 0.0087, 0.25], ["Mg", "8f", 0, 0.3576, 0.6084], ["Mg", "8g", 0.1458, 0.3754, 0.25], ["P", "8f", 0, 0.2773, 0.0982], ["P", "8g", 0.1549, 0.7456, 0.25]], "relaxed_in": "r²SCAN", "starting_structure": "a guess, made by putting other elements into another crystal's structure, and relaxing or resizing it with learned potentials"}, "ground_state": {"method": "r²SCAN", "program": "dft", "energy_above_hull_meV_per_atom": 0, "magnetic_order": "none"}, "run_times": {"this_property": ["r²SCAN single point with electric field gradients (22 atoms, 96 k-points): 8 s on 16 vCPUs (AMD EPYC)."]}}